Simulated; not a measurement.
{"formula": "CaLaGa3", "space_group": "Cmcm", "property": "electric field gradients and quadrupole couplings", "method": {"name": "r²SCAN", "program": "dft", "known_error": "In our tests on 74 crystals, 83 quadrupole couplings of various elements lay typically 10% from the measured ones, and within 25% four times in five, though small ones can be far off."}, "notes": ["The gradients are for atoms at rest. Vzz is the tensor's principal value of largest size. A coupling is the size of eQVzz/h, for the isotope's tabulated quadrupole moment Q (Stone, IAEA, INDC(NDS)-0833, 2021). A site's number counts its element's sites in the structure's order."], "caution": "Some of these results are doubtful; see the notes after them.", "values": {"sites": {"Ca": {"Vzz_1e21_V_per_m2": -0.96, "asymmetry": 0.48, "isotope": "43Ca", "quadrupole_coupling_size_MHz": 0.948, "highest_NQR_line_MHz": 0.198}, "La": {"Vzz_1e21_V_per_m2": -3.02, "asymmetry": 0.17, "isotope": "139La", "quadrupole_coupling_size_MHz": 15.0, "highest_NQR_line_MHz": 3.21}, "Ga1": {"Vzz_1e21_V_per_m2": 3.85, "asymmetry": 0.72, "Vzz_axis": "along a", "isotope": "69Ga", "quadrupole_coupling_size_MHz": 15.9, "highest_NQR_line_MHz": 8.62}, "Ga2": {"Vzz_1e21_V_per_m2": -0.19, "asymmetry": 0.91, "Vzz_axis": "along c", "isotope": "69Ga", "quadrupole_coupling_size_MHz": 0.765, "highest_NQR_line_MHz": 0.433}, "Ga3": {"Vzz_1e21_V_per_m2": -1.77, "asymmetry": 0.34, "Vzz_axis": "along c", "isotope": "69Ga", "quadrupole_coupling_size_MHz": 7.34, "highest_NQR_line_MHz": 3.74}}}, "structure": {"cell": {"a": 4.449, "b": 26.17, "c": 4.28}, "sites": [["Ca", "4c", 0, 0.2043, 0.25], ["La", "4c", 0, 0.9283, 0.25], ["Ga", "4c", 0, 0.329, 0.25], ["Ga", "4c", 0, 0.524, 0.25], ["Ga", "4c", 0, 0.6191, 0.25]], "relaxed_in": "r²SCAN", "starting_structure": "a calculated one from the Alexandria database"}, "ground_state": {"method": "r²SCAN", "program": "dft", "energy_above_hull_meV_per_atom": 0, "magnetic_order": "none"}, "notes_on_the_results": {"notes": ["At Ga2, a coarser mesh of k-points changes the gradient by 14%.", "By Löwdin's projections, Ga1's p orbital along the axis of Vzz holds 0.85 electrons, and the two across it 0.86 each on average; Ga2's p orbital along the axis of Vzz holds 0.75 electrons, and the two across it 0.80 each on average; Ga3's p orbital along the axis of Vzz holds 0.77 electrons, and the two across it 0.81 each on average. These counts move charge from anions to cations, so they compare only between sites with like neighbours, and to about 0.03 electron. In our tests an imbalance of under 0.2 electron followed the gradient poorly.", "At Ca and La, a coarser mesh of k-points may change the gradient by up to a quarter, or by 0.04 × 10²¹ V/m² where it is small.", "Where the asymmetry is near 1, Vzz's sign and axis say little."]}, "run_times": {"this_property": ["r²SCAN single point with electric field gradients, 2 runs (10 atoms): 19 s (768 k-points) and 31 s (1,600 k-points) on 16 vCPUs (AMD EPYC).", "r²SCAN single point (10 atoms, 336 k-points): 42 s on 4 vCPUs (AMD EPYC).", "Together these used 16 vCPU-minutes."]}}